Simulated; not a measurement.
{"formula": "NbS2Cl2", "space_group": "C2/m", "property": "the gap, split-off energies, and Rashba and valley splittings of an insulator", "method": {"name": "a study of the band edges with spin–orbit coupling, starting from the crystal as relaxed in r²SCAN+rVV10", "program": "dft", "settings": {"functional": "r2SCAN"}, "run_in": "r²SCAN with spin–orbit coupling", "as_run": ["The DFT code calculated the crystal again in r²SCAN with spin–orbit coupling, self-consistently and with no atom moved."], "in_general": "The DFT code finds the band edges self-consistently with spin–orbit coupling, on the ground state's structure. A Rashba or other linear coefficient is half the slope at which the spins' branches part, from where time reversal joins them. In r²SCAN, split-off energies lie typically 5% under the measurements in Carrier and Wei (arXiv:cond-mat/0403409). One giant Rashba splitting matches Sakano's photoemission (arXiv:1205.3005). The gaps are too narrow. The DFT code gives the levels and spins. Our own scripts take their differences and slopes, and take the crystal field out of a split-off energy by Hopfield's model."}, "notes": ["The DFT code calculated the crystal again in r²SCAN with spin–orbit coupling, self-consistently and with no atom moved.", "The crystal has an inversion, which with time reversal keeps every level twofold, so no band's spins are split."], "values": {"band_gap_with_spin–orbit_coupling_in_r²SCAN_in_eV": 1.65, "split-off_energy_of_the_valence_edge_in_r²SCAN_in_eV": null, "spin_splitting_at_the_valence_edge_in_r²SCAN_in_meV": 0, "linear_coefficient_of_the_valence_edge's_spin_splitting_in_r²SCAN_in_eV_Å": 0, "share_of_Rashba's_pattern_in_the_valence_edge's_spins_in_r²SCAN_in_%": 0, "share_of_the_valence_edge's_spins_on_one_axis_in_r²SCAN_in_%": null, "overall_share_of_the_valence_edge's_spins_on_one_axis_in_r²SCAN_in_%": null, "split-off_energy_of_the_conduction_edge_in_r²SCAN_in_eV": null, "spin_splitting_at_the_conduction_edge_in_r²SCAN_in_meV": 0, "linear_coefficient_of_the_conduction_edge's_spin_splitting_in_r²SCAN_in_eV_Å": 0, "share_of_Rashba's_pattern_in_the_conduction_edge's_spins_in_r²SCAN_in_%": 0, "share_of_the_conduction_edge's_spins_on_one_axis_in_r²SCAN_in_%": null, "overall_share_of_the_conduction_edge's_spins_on_one_axis_in_r²SCAN_in_%": null, "valley_splitting_of_the_valence_edge_in_r²SCAN_in_meV": 0}, "structure": {"cell": {"a": 6.258, "b": 11.107, "c": 6.666, "beta": 110.84}, "sites": [["Nb", "4g", 0, 0.129, 0], ["S", "4i", 0.1513, 0, 0.326], ["S", "4i", 0.3448, 0, 0.1413], ["Cl", "8j", 0.2235, 0.2075, 0.769]], "relaxed_in": "r²SCAN+rVV10", "starting_structure": "a measured one from the Crystallography Open Database"}, "notes_on_the_results": {"notes": ["Band gap with the coupling: 1.65 eV, direct, at the zone-boundary point k = (0, 1, 0.5), against 1.65 eV without it. Here k is in the reciprocal axes of the conventional cell.", "Without the coupling, neither edge is a threefold level that lies clear of the other bands, so no split-off energy is given."]}, "run_times": {"this_calculation": ["r²SCAN single point, 2 runs (10 atoms): 6 s (45 k-points) and 11 s (180 k-points) on 4 vCPUs (AMD EPYC).", "r²SCAN single point with band energies (10 atoms, 45 k-points, bands at 97 k-points): 5 s on 16 vCPUs (AMD EPYC).", "r²SCAN single point with band energies, 2 runs (10 atoms, 45 k-points): 13 s (bands at 22 k-points) and 15 s (bands at 28 k-points) on 4 vCPUs (AMD EPYC).", "r²SCAN+SOC single point with band energies (10 atoms, 45 k-points, with a search for the band edges over many further k-points): 11 s on 16 vCPUs (AMD EPYC).", "Together these used 7.3 vCPU-minutes."]}}